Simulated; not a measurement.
{"formula": "Pt2ZnIn", "space_group": "I4/mmm", "property": "electric field gradients and quadrupole couplings", "method": {"name": "r²SCAN", "program": "dft", "known_error": "These runs use's own PAW data, which differ from the ground state's."}, "notes": ["The gradients are for atoms at rest. Vzz is the tensor's principal value of largest size. A coupling is the size of eQVzz/h, for the isotope's tabulated quadrupole moment Q (Stone, IAEA, INDC(NDS)-0833, 2021).", "Spin–orbit coupling is left out, which can move the gradients at and beside Pt and In. In our tests it moved some heavy elements' by next to nothing, and Bi's in Bi₂Se₃ by over half.", "We haven't compared a gradient at Pt with measurement, so the known error doesn't cover it."], "caution": "Some of these results are doubtful; see the notes after them.", "values": {"sites": {"Pt": {"Vzz_1e21_V_per_m2": 13.3, "asymmetry": 0.0, "Vzz_axis": "along c"}, "Zn": {"Vzz_1e21_V_per_m2": -2.68, "asymmetry": 0.0, "isotope": "67Zn", "quadrupole_coupling_size_MHz": 7.91, "highest_NQR_line_MHz": 2.37}, "In": {"Vzz_1e21_V_per_m2": -6.26, "asymmetry": 0.0, "isotope": "115In", "quadrupole_coupling_size_MHz": 117, "highest_NQR_line_MHz": 19.5}}}, "structure": {"cell": {"a": 4.102, "c": 7.548}, "sites": [["Pt", "4d", 0, 0.5, 0.25], ["Zn", "2a", 0, 0, 0], ["In", "2b", 0, 0, 0.5]], "relaxed_in": "r²SCAN", "starting_structure": "a calculated one from the Alexandria database"}, "ground_state": {"method": "r²SCAN", "program": "dft", "energy_above_hull_meV_per_atom": 85, "magnetic_order": "none"}, "notes_on_the_results": {"notes": ["By Löwdin's projections in the DFT code, Pt's d orbitals hold 9.18 electrons, and dxy + dx²−y² − (dxz + dyz)/2 − dz² is −0.04, with z along the axis of Vzz. These counts move charge from anions to cations, so they compare only between sites with like neighbours, and to about 0.03 electron. A positive imbalance makes Vzz more positive, but uneven p orbitals, which aren't counted, often outweigh it.", "The gradient at Pt is what is left of large parts that cancel.", "At Zn and In, a coarser mesh of k-points may change the gradient by up to a quarter, or by 0.04 × 10²¹ V/m² where it is small."]}, "run_times": {"this_property": ["r²SCAN single point with electric field gradients (4 atoms, 16,000 k-points): 1.9 min on 4 vCPUs (Intel Xeon).", "r²SCAN single point with electric field gradients on a coarser k-mesh as a check (4 atoms, 6,400 k-points): 22 s on 4 vCPUs (Intel Xeon).", "r²SCAN single point (4 atoms, 3,456 k-points): 37 s on 4 vCPUs (Intel Xeon).", "Together these used 11 vCPU-minutes."]}}